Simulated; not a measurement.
{"formula": "Cd(VO)2(PO4)2", "space_group": "P2_1/c", "property": "effective masses", "method": {"name": "r²SCAN+U without spin–orbit coupling or phonons, as the bare bands' conductivity masses, averaged over each edge's carriers at 300 K", "program": "The DFT code and BoltzTraP2 26.3.1"}, "notes": ["A carrier's mass is the harmonic mean over directions.", "The distance to the next band is the least at one k-point, among the states within 0.1 eV of the edge.", "A density-of-states mass is that of one band with both spins which would hold as many carriers.", "The moments are held in their order, which a real crystal may have lost at 300 K. Another order, even of nearly the same energy, can halve or double a heavy mass.", "Values are capped at 50 mₑ. A heavier mass is only rough, and the interpolation's noise can make it far too light.", "These masses can depend strongly on the U, and with the same U two codes differed by a quarter in one of our tests. Real carriers in such a crystal may hop as small polarons, which are left out.", "Coordinates of k are in the reciprocal axes of the conventional cell.", "The remaining notes are on the crystal's structure and ground state.", "r²SCAN+U can choose the wrong magnetic order, or give one to a crystal that really has none.", "A U can give moments to a compound with one d electron that really has none, as it does the metal SrVO₃, and VO₂, whose ions really pair."], "caution": "Some of these results are doubtful; see the notes after them.", "values": {"electron_mass_mₑ": "over 50", "electron_masses_by_direction_mₑ": {"at 33° from the normal to the bc plane": 49, "along b": "over 50", "at 17° from [10−1]": "over 50"}, "electron_density_of_states_mass_mₑ": 14, "effective_density_of_conduction_states_at_300_K_per_cm3": 1.3e+21, "conduction_bottom_at": "zone-boundary point k = (0.5, 0, 0)", "distance_to_the_next_conduction_band_of_its_spin_eV": 0.0, "distance_to_the_conduction_bottom_of_the_other_spin_eV": 0.74, "hole_mass_mₑ": 6.8, "hole_masses_by_direction_mₑ": {"along a": 2.3, "along b": "over 50", "normal to the ab plane": "over 50"}, "hole_density_of_states_mass_mₑ": 7.4, "effective_density_of_valence_states_at_300_K_per_cm3": 5.1e+20, "valence_top_at": "zone-boundary point k = (0.5, 0.5, 0)", "distance_to_the_next_valence_band_of_its_spin_eV": 0.0, "distance_to_the_valence_top_of_the_other_spin_eV": 1.51}, "structure": {"cell": {"a": 5.179, "b": 7.963, "c": 17.224, "beta": 92.83}, "sites": [["Cd", "4e", 0.0944, 0.2239, 0.1829], ["V", "4e", 0.1583, 0.6258, 0.569], ["V", "4e", 0.457, 0.0332, 0.3518], ["P", "4e", 0.3348, 0.0628, 0.8151], ["P", "4e", 0.3595, 0.2323, 0.5154], ["O", "4e", 0.0949, 0.0109, 0.8596], ["O", "4e", 0.1353, 0.1371, 0.0111], ["O", "4e", 0.2051, 0.6951, 0.1103], ["O", "4e", 0.2321, 0.5926, 0.8171], ["O", "4e", 0.3016, 0.5203, 0.2352], ["O", "4e", 0.3225, 0.2452, 0.3002], ["O", "4e", 0.3257, 0.106, 0.4496], ["O", "4e", 0.3278, 0.1437, 0.5951], ["O", "4e", 0.3828, 0.6771, 0.4847], ["O", "4e", 0.4141, 0.5078, 0.642]], "relaxed_in": "r²SCAN+U (U = 1 eV on V)", "starting_structure": "a measured one from the Crystallography Open Database"}, "ground_state": {"method": "r²SCAN+U", "program": "dft", "energy_above_hull_meV_per_atom": 0, "magnetic_order": "ferromagnetic", "kind_of_order_is_decided_in_this_method": false}, "notes_on_the_results": {"notes": ["Electrons, whose edge lies at the zone-boundary point k = (0.5, 0, 0): 49.4 mₑ at 33° from the normal to the bc plane, 68 along b and 280 at 17° from [10−1], with a harmonic mean of 78. Their density-of-states mass, that of one band with both spins which would hold as many carriers as all their valleys do, is 14.2 mₑ. At the edge's own wavevector, the next band of its spin lies 0.03 eV higher. Among the states within 0.1 eV of the edge, that vertical distance falls to zero. The other spin's edge lies about 0.74 eV higher.", "The valence band comes within 0.02 eV of its top at the zone-boundary point k = (0.5, 0, 0) too.", "Holes, whose edge lies at the zone-boundary point k = (0.5, 0.5, 0): 2.29 mₑ along a, 370 along b and 2800 normal to the ab plane, with a harmonic mean of 6.82. Their band comes within 0.02 eV of that edge at the zone-boundary point k = (0.5, 0, 0), where the gap counts as direct. Their density-of-states mass, that of one band with both spins which would hold as many carriers as all their valleys do, is 7.44 mₑ. Two bands of one spin meet at the edge, to within 5 meV. The other spin's edge lies about 1.51 eV lower.", "The gap of these bands, 1.91 eV, is well under HSE06's, 3.55, but HSE06 can overstate the gaps of such compounds, so either may be the nearer.", "A check of the slopes at some points suggests that the interpolation makes the electrons about 8% too heavy.", "The remaining notes are on the crystal's structure and ground state.", "The magnetic order is undecided, since the lowest states are too close to rank with confidence.", "The gap depends on the order: in r²SCAN+U and on the same k-points, another state, with opposed spins and no net moment, has a gap that is 0.17 eV wider."], "on_the_method": {"known_error": "We have no test on magnets or on bands as narrow as its electrons' and holes', whose masses depend strongly on the functional and the U, and whose real carriers often hop as small polarons."}}, "run_times": {"this_property": ["r²SCAN+U single point with band energies, 7 runs (60 atoms, 64 k-points, spin-polarised): from 1.8 min (bands at 1 k-point) to 6.4 min (bands at 160 k-points) on 16 vCPUs, summing to 27 min.", "BoltzTraP2, band interpolation and Boltzmann transport (60 atoms, 20 bands, 123 irreducible k-points): 5 s on 4 vCPUs (AMD EPYC).", "Together these used 7.2 vCPU-hours."]}}